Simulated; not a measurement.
{"film": "Ru", "face": "Ru(10-11)", "precursor": "Ru(dmbd)(CO)3", "co_reactants": ["O3", "H2"], "abbreviations": {"dmbd": "2,3-dimethylbutadiene, C6H10"}, "about": "A calculated cycle of thermal atomic layer deposition (ALD), in growth on one face of the film itself, so it says nothing of nucleation on another material. Its values are calculated, and use a measurement only where they say so. The precursor and the process may never have been tried, and volatility wasn't calculated. * marks an adsorbed species, (g) a gas and (s) a solid. Formulas show which atoms are joined, and no multiple bonds.", "caveat": "In rev-vdW-DF2's tests of this slab with Cl, CO and an adatom, a finer k-mesh than the energies' moved an energy of adsorption by up to 0.02 eV (1.0%), a wider cell (where the site was the same) by 0.008 eV (0.4%), and more held layers by 0.09 eV (4.8%), where the percentages are of those energies' mean size.", "series": ["Thermal ALD on Ru(10-11) with O3 and then H2, in which the metal's precursor changes", "Thermal ALD on Ru(10-11) from Ru(dmbd)(CO)3, in which the co-reactant changes", "Thermal ALD from Ru(dmbd)(CO)3 and O3 and then H2, in which the film or its face changes"], "conditions": "Ru(dmbd)(CO)3 at 10 Pa for 2 s, then O3 at 100 Pa for 10 s, then H2 at 100 Pa for 10 s, each followed by 5 s in vacuum.", "method": {"slab": "The slab was cut from the crystal at rev-vdW-DF2's lattice (a = 2.711, c = 4.276 Å), and is 6.5 Å thick, with its lowest 50% of atoms held. In rev-vdW-DF2 its surface energy is 10% above that of the lowest face that was tried, (0001).", "dft": "Plane-wave PAW DFT in our DFT code. Each adsorbed fragment and each step was calculated alone on a slab about 11 to 14 Å wide. Learned potentials proposed poses and paths, and rev-vdW-DF2 gave the structures and the adsorbates' harmonic vibrations. r²SCAN+rVV10, optB88-vdW and RPBE are single points on those. optB88-vdW is close kin to rev-vdW-DF2, so their agreement shows little. RPBE has no dispersion, and can leave a molecule unbound on those structures, which acts as a false barrier to its landing, so its kinetics means little for bulky precursors.", "network": "The steps were listed by rule: the loss of each ligand, the scissions of small fragments, chosen transfers of H and of ligands, and the ways to volatile products. A step outside that list may be faster. A metal complex or silane that any of our cycles doses is taken only in the pose in which it lands, even where a step makes it on the face. Some have a form that is lower by 0.2 to about 2 eV, so such a step can be far too slow. A larger ligand breaks down only by the one or two routes that a rough search with the learned potential PET-MAD found easiest, and takes H in one order. That choice matters: for one Ru precursor, adding other cycles' carbon fragments cut the growth 7 to 600 times, and the precursor's own deposition thousands of times.", "rates": "Harmonic transition-state theory, on the adsorbates' own modes less a saddle's lowest, with those under 50 cm⁻¹ raised to that, and ideal gases with their full entropy. There's no tunnelling, and equivalent paths count once. Diffusion and a molecule's landing in its adsorbed state are assumed to have no barrier. An atom joins or leaves a solid, with no barrier, as a bare adatom. On a flat face a lone one usually lies well above the solid, so the last ligand may leave more easily at a real step or island. A metal atom can also do so with one of the face's O, as at a kink, and in a further run with one halogen. Either can give etching, which may or may not be real. Where DFT's layers of a compound film's own elements, or of Al or Zn, gather into islands, atoms also pass straight between those and the solids, which can speed etching as well as growth, though a step's values are a lone adatom's. Other atoms first have to leave theirs.", "simulation": "Our own mean-field rate equations, with 15 sites a nm² and nothing fitted to measurements, ran from the clean face for up to 100 cycles. Residues can go on building up for thousands, so even a growth that isn't marked as still changing may later fall, or stop. By-products never return, one with a metal, Si or B but no C or H leaves no faster than its vapour pressure in that functional allows (where it isn't also a reactant, and the calculated solids and 100 Pa of O2 can make it up; RPBE's is often many powers of ten above the others', and can give false etching), and the face keeps its structure. In a cycle, residues stay on top and block the face, and a solid that their chemical potentials favour is only noted. The precursor was also run by itself, on the steps that all its cycles on this face share, and once more with its metal's carbides, nitrides, oxides and phosphides free to grow and one atomic layer of the film within reach. Any carbon of its own can also become graphite, with no barrier, in a third such run, and in no other. In those three its own O, and its N except on a nitride, are crowded as its other fragments are. No other solid has a surface of its own, so the model can miss the growth of an oxide that ends a real window. The cycles ended sooner only where they repeated exactly, or were very slow to integrate. Any others are marked as still changing if their deposit varied by over 5% plus 0.005 atoms a nm² in the last 30, unless they swing. A swing's mean can depend on the time steps. Bare foreign adatoms that are under 1e-20 a site name no solid, unless the face also holds islands of them, or bare carbon chains.", "crowding": "A fragment's binding weakens as in DFT's layers of it, or of one with the same two or more atoms other than H, and steeply beyond the densest, which a small cell can make too sharp for a large ligand. Any other, and NH3, is raised by the layer's spreading pressure times its van der Waals footprint, and if it's volatile by at most its binding. Any attraction in DFT's layers is left out, unless single atoms gather into islands. A gas with a calculated vapour pressure counts as volatile above 1e-4 Pa, a sharp switch that can itself start or stop the growth. Only this cycle's own layers lend their curves, so another cycle on this face may crowd the same fragment differently. A molecule that may lie on top of the layer takes almost no room, so one that evaporates slowly can pile up past a layer. A metal complex's saddle is raised as its reactants are, and any other by the mean of its two sides. There are no hydrogen bonds between unlike species, so NH3 and H2O are hindered too much. In 5678 of our rev-vdW-DF2 calculations of a fragment or a saddle in a layer of another, made after this rule was chosen, the mean rise was 0.52 eV, and 0.80 eV by this rule, whose mean error was 0.50 eV (77% of the rises' mean size). 40% of those layers were of O, CO, Cl or F, and 75% on pure metals. A full layer can jam, since a step's products need their whole size in it, which can give a false lack of growth. Growth can be very sensitive to those sizes: making one residue 7% smaller cut one cycle's a hundredfold, and giving fragments that differ only in H their own sizes, in place of one, moved some onsets by over 200 K, in several functionals alike. The model also assumes that H crowds only H, that bare metal atoms crowd only each other, that a co-reactant's own O, N, halogen, Si, B, Al or Zn species crowd only each other (but for O beside a halide or oxide precursor), and that all the rest crowd each other. In DFT's layers those groups do crowd each other. The assumption stands in for a real layer's defects and for reactions on top of it, so the groups' amounts can add up to more than a real face holds. One further run has a single group. Where a layer was calculated in two cells, and its lone fragment binds more strongly in the wider one than in the narrower, that gain is left out, as is any smaller repulsion. Here an adsorbed metal atom with two or more O and nothing else is crowded as those O are, since by its footprint it would take the place of a layer of O. DFT's few cells of such oxides among O crowd them less than that, so their escape may be underestimated."}, "checks_against_measurements": ["This model missed our pass mark against published processes (70% of each outcome right, and temperatures within 50 K, better than guessing their median and 75% in order). So did an earlier version, whose cases guided its changes. It ran at its own doses, on flat faces, and is fitted to no case, but wasn't built blind to any. Growth counted, self-limited or not, at any temperature that the paper tried, unless one foreign solid stayed favoured. The figures are rev-vdW-DF2's. Its new cases are too few for a pass. Of 6 processes that grew the metal, it grew it in 3, but all of those are just old cases with one more dose. In 6 that grew an oxide or a nitride, it grew no metal, but nothing else either. For 7 precursors, its temperatures of decomposition were a mean 219 K from the published ones (42% of the absolute temperature; +162 K with its sign), or 120 K (23%; +40 K) if their carbon can become graphite, against 85 K for guessing their median. Many of the published ones are only upper bounds, and one is disputed. On the old cases, which are no test of the changes, it grew the metal in 19 of the 24 that did (RPBE in 4, and rev-vdW-DF2 in 2 if every adsorbate crowds every other), and wrongly in 3 of the 11 that didn't. It was off by 78 K (16%; +58 K) in 18 lowest reported temperatures of growth, against 47 K for guessing, and by 267 K (50%; +255 K) in 8 of decomposition, or 126 K (24%; +37 K) with graphite, against 86 K. Temperatures outside 50 to 650 °C count as those ends, and without graphite 9 of the 15 precursors didn't decompose below 650 °C. Most of the processes that grew the metal burn the ligands of Ru, Rh or Ir, and none confirms the model's growth from a chloride, or of a silicide or an aluminide.", "The model also missed our pass mark on published processes for Co, Cu, Ni, Pt, W and four nitrides, with no silicide or aluminide among them. They were listed beforehand, but the model was then changed after runs on closely related cycles, and a few weren't calculated. In rev-vdW-DF2 it grew the metal in 13 of 15 that did (7 if every adsorbate crowds every other, and 4 in RPBE), though two of those were only a Cu precursor's own decomposition. The count stayed at 13 until more of nitrogen's steps were added, which made it 14, but that came after these results had been seen, so the gain is no test. It grew the metal in just 2 of 12 more that had been set aside as poorer tests. It grew a conducting nitride in 2 of 10 that did, and only from 450 °C. Of 28 that gave an oxide, another nitride or nothing, it wrongly grew the conductor in 11 (4 with that crowding), and nothing in 14. With O₂ or O₃ as the only co-reactant, all 12 processes of Co, Cu, Ni and W really gave oxides, but it gave the metal in 7. It was off by a mean 122 K (23% of the absolute temperature; +89 K with its sign) in 11 lowest reported temperatures of growth, most of all on the nitrides, against 79 K for guessing their median. In 11 temperatures of decomposition, many only bounds and none on Cu or Ni, it was off by 264 K (51%; +264 K), or 135 K (26%; +84 K) with graphite, against 66 K. Those figures count as 650 °C the 2 that didn't grow below that, and the 7 that didn't decompose (1 with graphite).", "Against the tabulated enthalpies of 26 whole reactions of 12 precursors (halides, carbonyls and RuO₄), for each molecule of precursor, the mean absolute error was 1.57 eV (47% of the mean size) in rev-vdW-DF2, 1.59 (47%) in r²SCAN+rVV10, 1.94 (57%) in optB88-vdW and 1.76 (52%) in RPBE. Every one was too far uphill in every method, so the methods' spread doesn't show this error. VASP repeated three of them in all but RPBE, and was a further 0.05 to 0.36 eV uphill (2% to 13% of the error). In rev-vdW-DF2, 93 differences between them of over 0.3 eV (5.1 on average) were 15% off, and 95% had the right sign. So rev-vdW-DF2 missed our pass mark (0.5 eV and 15%). For 3 that burn two precursors' ligands, the mean absolute error was 5.53 eV (8.9% of the mean size) in rev-vdW-DF2, 4.46 (7.1%) in r²SCAN+rVV10, 5.67 (9.1%) in optB88-vdW and 4.88 (7.8%) in RPBE. So rev-vdW-DF2 missed our pass mark (the same).", "Against 15 barriers of small molecules on Ru, Rh, Ir and NiAl, derived from measurements (three are those of functionals that match molecular beams, one of them RPBE), the mean absolute error was 0.41 eV (46% of the mean size) in rev-vdW-DF2, 0.50 (55%) in r²SCAN+rVV10, 0.35 (39%) in optB88-vdW and 0.16 (18%) in RPBE. On average rev-vdW-DF2 put the 7 from the gas 0.56 eV (77%) too low, the 5 splittings on the surface 0.29 eV (31%) too low and the 3 recombinations 0.28 eV (22%) too high. In rev-vdW-DF2, 29 differences between them of over 0.2 eV (0.87 on average) were 58% off, and 86% had the right sign. So rev-vdW-DF2 missed our pass mark (0.2 eV and 25%, with differences under 50% off and 85% right in sign). RPBE met it. Trends between faces are barely tested. No measured case had a halogen, a precursor or a large ligand, or was on Mo or a silicide.", "Against 9 binding energies of H, O and small molecules on Ru, Rh and Ir, derived from measurements, the mean absolute error was 0.33 eV (29% of the mean size) in rev-vdW-DF2, 0.49 (43%) in r²SCAN+rVV10, 0.33 (29%) in optB88-vdW and 0.29 (25%) in RPBE. In rev-vdW-DF2, all of them were too strong. RPBE's error is mostly that of NH₃ and two alkanes, which it binds too weakly or not at all. In rev-vdW-DF2, 7 differences between them of over 0.2 eV (0.61 on average) were 25% off, and 100% had the right sign. So rev-vdW-DF2 missed our pass mark (0.2 eV and 25%, with differences under 50% off and 85% right in sign). Trends between faces are barely tested. No measured case had a halogen, a precursor or a large ligand, or was on Mo or a compound."], "this_network": {"fragments": 79, "steps": {"with a saddle": 140, "with no saddle on their lowest proposed path": 3, "with an estimated top": 3}, "layers": 11}, "how_steps_are_given": "Each functional's list is the reaction energy and the barrier (electronic, in eV), and log10 of the rate constant per second at 200, 300 and 400 °C. All are for the bare face, and count from reactants that lie apart, so crowding changes them. A rate is the constant times each reactant's coverage, and a landing's is for one site at its dose's pressure. The bonds and the prefactor are rev-vdW-DF2's, and the prefactor goes with the electronic barrier at 300 °C. The lists of fastest steps rank only scissions, chosen transfers and desorption, and not additions or most other reverse steps, which may be faster.", "cycle": {"simulation": "rev-vdW-DF2's at 225 °C", "outcome": "self-limited growth", "its last cycle's balance for each Ru atom, to two figures, without traces but with side reactions, which an endless supply of gas can make huge": "Ru(dmbd)(CO)3(g) + 6.5e+06 O3(g) → Ru(s) + 6 CO2(g) + 3 CO(g) + 0.15 H2(g) + 9.7e+06 O2(g) + 4.8 H2O(g)", "route": "One closed route along that cycle's net flows, for one unit of Ru. Others run beside it, so its net reaction needn't be the balance. On balance this route takes up no H2.", "net": {"reaction": "Ru(dmbd)(CO)3(g) + 17/3 O3(g) → Ru(s) + 6 CO2(g) + 3 CO(g) + 5 H2O(g)", "electronic energy, and free energy at 200, 300 and 400 °C with each gas at 1 bar, in eV": {"rev-vdW-DF2": [-39.72, -44.56, -45.57, -46.58], "r²SCAN+rVV10": [-41.94, -46.78, -47.8, -48.8], "optB88-vdW": [-40.01, -44.85, -45.87, -46.87], "RPBE": [-40.45, -45.29, -46.3, -47.31]}, "agreement": "The functionals agree on the sign at 300 °C, where they differ by up to 2.23 eV, or 5% of its mean size.", "by_other_methods": {"about": "Enthalpy at 298 K, partly from measurement. The gases and the solid's free atoms are in each method, in Gaussians, with rev-vdW-DF2's vibrations. The atoms condense by their elements' measured enthalpies of sublimation (CRC Handbook, 2000), and a compound forms from its elements in rev-vdW-DF2. It has no spin–orbit coupling, whose lowering of a heavy atom would put deposition further downhill. No rate or simulation uses it. Against the tabulated enthalpies of 12 reductions of gaseous halides and oxides by H₂, the mean absolute error was 0.46 eV (20% of the mean size) in ωB97M-V, 0.55 (23%) in ωB97M(2) and 0.35 (15%) in CCSD(T). So ωB97M-V missed our pass mark (0.5 eV and 15%). On the 26 reactions by which the slabs' methods were checked, the mean absolute error was 0.72 eV (21% of the mean size) in ωB97M-V, 0.85 (25%) in ωB97M(2) and 0.32 (9.4%) in CCSD(T). On the 3 that burn ligands, the mean absolute error was 1.68 eV (2.7% of the mean size) in ωB97M-V, 1.68 (2.7%) in ωB97M(2) and 0.32 (2.1%) in CCSD(T) (on the 1 that gave a value). No scored case had Rh or Ir.", "enthalpy_at_25_°C_eV": {"CCSD(T)": -44.3, "ωB97M-V": -45.99, "ωB97M(2)": -44.98}}}, "doses": [{"dose": "Ru(dmbd)(CO)3", "sum": "Ru(dmbd)(CO)3(g) → Ru(s) + 2 CHCC* + 3 CO(g) + 4 H2(g)", "steps": [{"step": "Ru(dmbd)(CO)3(g) → Ru(dmbd)(CO)3*", "rev-vdW-DF2": [-4.44, 0.0, 3.7, 3.7, 3.6], "r²SCAN+rVV10": [-5.17, 0.0, 3.7, 3.7, 3.6], "optB88-vdW": [-4.16, 0.0, 3.7, 3.7, 3.6], "RPBE": [-1.48, 0.0, 3.7, 3.7, 3.6]}, {"step": "Ru(dmbd)(CO)3* → Ru(CH3C(CH)C(CH2)CH3)(CO)3* + H*", "rev-vdW-DF2": [-0.53, 0.3, 11.3, 11.6, 11.9], "r²SCAN+rVV10": [-0.51, 0.32, 11.1, 11.5, 11.8], "optB88-vdW": [-0.48, 0.36, 10.7, 11.1, 11.5], "RPBE": [-0.52, 0.31, 11.2, 11.6, 11.9], "bonds_at_the_saddle": "C–H 1.55 Å", "log10_prefactor": 14.3}, {"step": "Ru(CH3C(CH)C(CH2)CH3)(CO)3* → Ru(CO)3* + CH3C(CH)C(CH2)CH3*", "rev-vdW-DF2": [-0.28, 0.26, 9.6, 9.9, 10.2], "r²SCAN+rVV10": [-0.39, 0.19, 10.3, 10.5, 10.7], "optB88-vdW": [-0.14, 0.3, 9.0, 9.5, 9.8], "RPBE": [-0.14, 0.3, 9.1, 9.5, 9.9], "bonds_at_the_saddle": "Ru–C 2.91 Å", "log10_prefactor": 12.2}, {"step": "CH3C(CH)C(CH2)CH3* → CH3C(CH)C(CH)CH3* + H*", "rev-vdW-DF2": [-0.57, 0.3, 10.6, 11.0, 11.3], "r²SCAN+rVV10": [-0.65, 0.31, 10.4, 10.9, 11.2], "optB88-vdW": [-0.48, 0.33, 10.3, 10.8, 11.1], "RPBE": [-0.52, 0.28, 10.8, 11.2, 11.5], "bonds_at_the_saddle": "C–H 1.56 Å", "log10_prefactor": 13.7}, {"step": "CH3C(CH)C(CH)CH3* → CH3C(C)C(CH)CH3* + H*", "rev-vdW-DF2": [-0.65, 0.3, 10.9, 11.3, 11.6], "r²SCAN+rVV10": [-0.7, 0.3, 10.9, 11.3, 11.7], "optB88-vdW": [-0.59, 0.32, 10.7, 11.1, 11.5], "RPBE": [-0.66, 0.29, 11.0, 11.4, 11.7], "bonds_at_the_saddle": "C–H 1.59 Å", "log10_prefactor": 14.0}, {"step": "CH3C(C)C(CH)CH3* → CH3C(C)C(C)CH3* + H*", "rev-vdW-DF2": [-0.52, 0.43, 9.8, 10.4, 10.9], "r²SCAN+rVV10": [-0.61, 0.46, 9.5, 10.2, 10.7], "optB88-vdW": [-0.46, 0.44, 9.6, 10.3, 10.8], "RPBE": [-0.47, 0.4, 10.1, 10.7, 11.1], "bonds_at_the_saddle": "C–H 1.64 Å", "log10_prefactor": 14.2}, {"step": "CH3C(C)C(C)CH3* → CH3C(C)C(C)CH2* + H*", "rev-vdW-DF2": [0.09, 0.85, 4.7, 6.0, 7.0], "r²SCAN+rVV10": [0.02, 0.86, 4.7, 6.0, 7.0], "optB88-vdW": [0.19, 0.93, 3.9, 5.4, 6.4], "RPBE": [0.35, 0.97, 3.4, 5.0, 6.1], "bonds_at_the_saddle": "C–H 1.52 Å", "log10_prefactor": 13.5}, {"step": "CH3C(C)C(C)CH2* → CH3C(C)C(C)CH* + H*", "rev-vdW-DF2": [0.01, 0.69, 7.3, 8.4, 9.1], "r²SCAN+rVV10": [-0.06, 0.69, 7.3, 8.4, 9.1], "optB88-vdW": [0.14, 0.8, 6.1, 7.4, 8.3], "RPBE": [0.12, 0.79, 6.3, 7.5, 8.4], "bonds_at_the_saddle": "C–H 1.65 Å", "log10_prefactor": 14.4}, {"step": "CH3C(C)C(C)CH* → CH2C(C)C(C)CH* + H*", "rev-vdW-DF2": [-0.25, 0.52, 8.2, 8.9, 9.4], "r²SCAN+rVV10": [-0.32, 0.52, 8.2, 8.9, 9.5], "optB88-vdW": [-0.15, 0.62, 7.1, 8.0, 8.7], "RPBE": [-0.04, 0.72, 6.1, 7.2, 8.0], "bonds_at_the_saddle": "C–H 1.53 Å", "log10_prefactor": 13.5}, {"step": "CH2C(C)C(C)CH* → CH2CC* + CHCC*", "rev-vdW-DF2": [-0.16, 0.86, 5.0, 6.5, 7.6], "r²SCAN+rVV10": [-0.31, 0.87, 4.9, 6.4, 7.5], "optB88-vdW": [-0.21, 0.84, 5.1, 6.7, 7.7], "RPBE": [-0.28, 0.86, 5.0, 6.5, 7.6], "bonds_at_the_saddle": "C–C 2.05 Å", "log10_prefactor": 14.1}, {"step": "Ru(CO)3* → Ru(CO)2* + CO*", "rev-vdW-DF2": [-0.7, 0.04, 12.7, 12.8, 12.9], "r²SCAN+rVV10": [-0.81, 0.02, 13.0, 13.1, 13.1], "optB88-vdW": [-0.61, 0.0, 13.0, 13.1, 13.1], "RPBE": [-0.59, 0.0, 13.0, 13.1, 13.1], "bonds_at_the_saddle": "Ru–C 2.80 Å", "log10_prefactor": 13.2}, {"step": "Ru(CO)2* → Ru(CO)* + CO*", "rev-vdW-DF2": [-0.04, 0.39, 9.2, 9.9, 10.4], "r²SCAN+rVV10": [0.04, 0.43, 8.7, 9.5, 10.1], "optB88-vdW": [-0.06, 0.31, 9.9, 10.5, 11.0], "RPBE": [-0.16, 0.25, 10.6, 11.1, 11.4], "bonds_at_the_saddle": "Ru–C 3.05 Å", "log10_prefactor": 13.3}, {"step": "CH2CC* → CHCC* + H*", "rev-vdW-DF2": [-0.24, 0.49, 9.4, 10.1, 10.6], "r²SCAN+rVV10": [-0.31, 0.49, 9.4, 10.1, 10.6], "optB88-vdW": [-0.12, 0.59, 8.3, 9.2, 9.8], "RPBE": [-0.1, 0.61, 8.2, 9.1, 9.7], "bonds_at_the_saddle": "C–H 1.56 Å", "log10_prefactor": 14.4}, {"step": "Ru(CO)* → Ru* + CO*", "rev-vdW-DF2": [-0.08, 0.18, 10.7, 11.1, 11.4], "r²SCAN+rVV10": [-0.01, 0.2, 10.5, 10.9, 11.2], "optB88-vdW": [-0.09, 0.08, 11.8, 12.0, 12.1], "RPBE": [-0.09, 0.04, 12.2, 12.3, 12.4], "bonds_at_the_saddle": "Ru–C 2.91 Å", "log10_prefactor": 12.7}, {"step": "CO* → CO(g)", "times": "3", "rev-vdW-DF2": [2.19, 2.19, -6.9, -2.9, -0.2], "r²SCAN+rVV10": [2.37, 2.37, -8.8, -4.5, -1.5], "optB88-vdW": [2.07, 2.07, -5.6, -1.8, 0.7], "RPBE": [1.63, 1.63, -0.9, 2.0, 4.0], "log10_prefactor": 16.3}, {"step": "2 H* → H2*, with no saddle by assumption", "times": "4", "note": "Many starts of H2* fell apart as they relaxed on the learned potential PET-MAD, so the simulation lets it split and rejoin with no saddle, beside any path that has one. DFT didn't test that.", "reaction_energy_eV": {"rev-vdW-DF2": 0.81, "r²SCAN+rVV10": 0.92, "optB88-vdW": 0.74, "RPBE": 0.74}}, {"step": "H2* → H2(g)", "times": "4", "rev-vdW-DF2": [0.53, 0.53, 9.0, 9.9, 10.5], "r²SCAN+rVV10": [0.68, 0.68, 7.4, 8.6, 9.4], "optB88-vdW": [0.47, 0.47, 9.6, 10.4, 10.9], "RPBE": [0.32, 0.32, 11.3, 11.8, 12.1], "log10_prefactor": 14.6}, {"step": "Ru* → Ru(s)", "reaction_energy_eV": {"rev-vdW-DF2": -0.82, "r²SCAN+rVV10": -0.86, "optB88-vdW": -0.75, "RPBE": -0.7}}]}, {"dose": "O3", "sum": "17/3 O3(g) + 2 CHCC* → 6 CO2(g) + H2O(g) + 4 O*", "steps": [{"step": "O3(g) → 3 O*", "times": "17/3", "note": "No minimum was found for O3*, whose pieces stand for it.", "rev-vdW-DF2": [-10.74, 0.0, 5.1, 5.0, 5.0], "r²SCAN+rVV10": [-11.52, 0.0, 5.1, 5.0, 5.0], "optB88-vdW": [-10.78, 0.0, 5.1, 5.0, 5.0], "RPBE": [-9.54, 0.0, 5.1, 5.0, 5.0]}, {"step": "CHCC* → CHC* + C*", "times": "2", "rev-vdW-DF2": [-0.85, 0.91, 3.7, 5.3, 6.5], "r²SCAN+rVV10": [-0.99, 0.87, 4.2, 5.7, 6.8], "optB88-vdW": [-0.73, 1.04, 2.4, 4.3, 5.6], "RPBE": [-0.79, 0.96, 3.2, 4.9, 6.1], "bonds_at_the_saddle": "C–C 1.82 Å", "log10_prefactor": 13.4}, {"step": "CHC* + O* → CHCO*", "times": "2", "rev-vdW-DF2": [0.94, 1.72, -5.5, -2.3, -0.1], "r²SCAN+rVV10": [0.98, 1.86, -7.0, -3.6, -1.1], "optB88-vdW": [0.91, 1.64, -4.6, -1.6, 0.6], "RPBE": [0.93, 1.72, -5.6, -2.4, -0.1], "bonds_at_the_saddle": "C–O 1.89 Å", "log10_prefactor": 12.8}, {"step": "CHCO* → CO* + CH*", "times": "2", "rev-vdW-DF2": [-1.21, 0.44, 8.9, 9.8, 10.3], "r²SCAN+rVV10": [-1.23, 0.53, 8.0, 9.0, 9.6], "optB88-vdW": [-1.2, 0.41, 9.2, 10.0, 10.5], "RPBE": [-1.37, 0.18, 11.7, 12.1, 12.3], "bonds_at_the_saddle": "C–C 1.73 Å", "log10_prefactor": 13.6}, {"step": "CH* + O* → HCO*", "times": "2", "rev-vdW-DF2": [1.33, 1.9, -7.3, -3.7, -1.2], "r²SCAN+rVV10": [1.44, 2.04, -8.8, -5.0, -2.3], "optB88-vdW": [1.26, 1.81, -6.4, -3.0, -0.6], "RPBE": [1.3, 1.89, -7.3, -3.7, -1.2], "bonds_at_the_saddle": "C–O 1.90 Å", "log10_prefactor": 12.9}, {"step": "HCO* → CO* + H*", "times": "2", "rev-vdW-DF2": [-0.67, 0.53, 9.0, 9.8, 10.4], "r²SCAN+rVV10": [-0.71, 0.48, 9.5, 10.3, 10.8], "optB88-vdW": [-0.6, 0.59, 8.3, 9.2, 9.9], "RPBE": [-0.81, 0.52, 9.1, 9.9, 10.5], "bonds_at_the_saddle": "C–H 1.49 Å", "log10_prefactor": 14.5}, {"step": "C* + O* → CO*", "times": "2", "rev-vdW-DF2": [0.78, 2.29, -10.9, -6.7, -3.7], "r²SCAN+rVV10": [0.95, 2.45, -12.6, -8.1, -4.9], "optB88-vdW": [0.69, 2.28, -10.8, -6.6, -3.6], "RPBE": [0.52, 2.25, -10.5, -6.4, -3.4], "bonds_at_the_saddle": "C–O 1.76 Å", "log10_prefactor": 13.4}, {"step": "CO* + O* → CO2*", "times": "6", "rev-vdW-DF2": [1.28, 1.52, -3.3, -0.5, 1.5], "r²SCAN+rVV10": [1.24, 1.58, -4.0, -1.0, 1.0], "optB88-vdW": [1.27, 1.46, -2.7, 0.1, 2.0], "RPBE": [1.4, 1.51, -3.2, -0.4, 1.6], "bonds_at_the_saddle": "C–O 1.68 Å", "log10_prefactor": 12.9}, {"step": "CO2* → CO2(g)", "times": "6", "rev-vdW-DF2": [0.86, 0.86, 7.4, 9.0, 10.1], "r²SCAN+rVV10": [1.14, 1.14, 4.4, 6.5, 8.0], "optB88-vdW": [0.79, 0.79, 8.1, 9.6, 10.6], "RPBE": [-0.15, 0.0, 13.0, 13.1, 13.1], "log10_prefactor": 16.5}, {"step": "H* + O* → OH*", "times": "2", "rev-vdW-DF2": [0.59, 1.33, -0.3, 2.1, 3.8], "r²SCAN+rVV10": [0.61, 1.43, -1.4, 1.2, 3.0], "optB88-vdW": [0.55, 1.32, -0.2, 2.1, 3.8], "RPBE": [0.6, 1.34, -0.4, 2.0, 3.7], "bonds_at_the_saddle": "O–H 1.35 Å", "log10_prefactor": 13.8}, {"step": "2 OH* → H2O* + O*", "rev-vdW-DF2": [0.23, 0.61, 6.4, 7.5, 8.3], "r²SCAN+rVV10": [0.36, 0.72, 5.2, 6.5, 7.4], "optB88-vdW": [0.21, 0.56, 6.9, 7.9, 8.6], "RPBE": [-0.07, 0.46, 8.0, 8.8, 9.4], "bonds_at_the_saddle": "O–H 1.05 Å, H–O 1.48 Å", "log10_prefactor": 12.8}, {"step": "H2O* → H2O(g)", "rev-vdW-DF2": [0.65, 0.65, 8.6, 9.6, 10.3], "r²SCAN+rVV10": [0.78, 0.78, 7.3, 8.5, 9.4], "optB88-vdW": [0.66, 0.66, 8.5, 9.6, 10.2], "RPBE": [0.26, 0.26, 12.8, 13.1, 13.1], "log10_prefactor": 15.4}]}, {"dose": "H2", "sum": "4 H2(g) + 4 O* → 4 H2O(g)", "steps": [{"step": "H2(g) → H2*", "times": "4", "rev-vdW-DF2": [-0.53, 0.0, 5.8, 5.7, 5.7], "r²SCAN+rVV10": [-0.68, 0.0, 5.8, 5.7, 5.7], "optB88-vdW": [-0.47, 0.0, 5.8, 5.7, 5.7], "RPBE": [-0.32, 0.0, 5.8, 5.7, 5.7]}, {"step": "H2* → 2 H*, with no saddle by assumption", "times": "4", "note": "Many starts of H2* fell apart as they relaxed on the learned potential PET-MAD, so the simulation lets it split and rejoin with no saddle, beside any path that has one. DFT didn't test that.", "reaction_energy_eV": {"rev-vdW-DF2": -0.81, "r²SCAN+rVV10": -0.92, "optB88-vdW": -0.74, "RPBE": -0.74}}, {"step": "H* + O* → OH*", "times": "8", "values": "as above"}, {"step": "2 OH* → H2O* + O*", "times": "4", "values": "as above"}, {"step": "H2O* → H2O(g)", "times": "4", "values": "as above"}]}]}, "competing_reactions": {"fastest_steps_of_each_reactant_and_ligand": {"Ru(dmbd)(CO)3*": [{"step": "Ru(dmbd)(CO)3* → Ru(dmbd)(CO)2* + CO*", "rev-vdW-DF2": [-0.62, 0.03, 12.5, 12.6, 12.6], "r²SCAN+rVV10": [-0.6, 0.03, 12.5, 12.5, 12.6], "optB88-vdW": [-0.59, 0.01, 12.7, 12.7, 12.7], "RPBE": [-0.86, 0.0, 13.0, 13.1, 13.1], "bonds_at_the_saddle": "Ru–C 2.38 Å", "log10_prefactor": 12.8}, {"step": "Ru(dmbd)(CO)3* → Ru(CH3C(CH)C(CH2)CH3)(CO)3* + H*", "values": "as above"}, {"step": "Ru(dmbd)(CO)3* → Ru(CO)3* + dmbd*", "note": "Its top isn't a converged saddle, but is held where a learned potential's was.", "rev-vdW-DF2": [-0.37, 0.6, 8.5, 9.6, 10.4], "r²SCAN+rVV10": [-0.34, 0.65, 8.0, 9.2, 10.0], "optB88-vdW": [-0.35, 0.55, 9.1, 10.1, 10.8], "RPBE": [-0.43, 0.56, 9.0, 10.0, 10.7], "log10_prefactor": 14.9}, {"step": "Ru(dmbd)(CO)3* → Ru(dmbd)(CO)3(g)", "rev-vdW-DF2": [4.44, 4.44, -27.5, -19.1, -13.3], "r²SCAN+rVV10": [5.17, 5.17, -35.3, -25.5, -18.7], "optB88-vdW": [4.16, 4.16, -24.6, -16.7, -11.2], "RPBE": [1.48, 1.48, 4.0, 6.9, 8.9], "log10_prefactor": 19.9}], "H2*": [{"step": "H2* → 2 H*", "rev-vdW-DF2": [-0.81, 0.03, 13.0, 13.1, 13.1], "r²SCAN+rVV10": [-0.92, 0.02, 13.0, 13.1, 13.1], "optB88-vdW": [-0.74, 0.05, 12.9, 12.9, 12.9], "RPBE": [-0.74, 0.04, 13.0, 13.0, 13.0], "bonds_at_the_saddle": "H–H 1.07 Å", "log10_prefactor": 13.3}, {"step": "H2* → H2(g)", "values": "as above"}], "dmbd*": [{"step": "dmbd* → CH3C(CH)C(CH2)CH3* + H*", "rev-vdW-DF2": [-0.45, 0.31, 11.8, 12.0, 12.2], "r²SCAN+rVV10": [-0.56, 0.27, 12.2, 12.4, 12.5], "optB88-vdW": [-0.27, 0.48, 9.9, 10.5, 11.0], "RPBE": [-0.24, 0.53, 9.4, 10.1, 10.6], "bonds_at_the_saddle": "C–H 1.57 Å", "log10_prefactor": 14.7}, {"step": "dmbd* + O* → CH3C(CH)C(CH2)CH3* + OH*", "rev-vdW-DF2": [0.15, 1.2, 2.1, 4.2, 5.6], "r²SCAN+rVV10": [0.05, 1.26, 1.6, 3.7, 5.2], "optB88-vdW": [0.28, 1.25, 1.6, 3.7, 5.2], "RPBE": [0.36, 1.28, 1.3, 3.5, 5.0], "bonds_at_the_saddle": "C–H 1.37 Å, H–O 1.36 Å", "log10_prefactor": 14.7}, {"step": "dmbd* → dmbd(g)", "rev-vdW-DF2": [2.74, 2.74, -10.8, -5.7, -2.1], "r²SCAN+rVV10": [3.13, 3.13, -14.9, -9.1, -5.0], "optB88-vdW": [2.61, 2.61, -9.3, -4.4, -1.1], "RPBE": [1.04, 1.04, 7.4, 9.3, 10.6], "log10_prefactor": 18.5}], "CO*": [{"step": "CO* → C* + O*", "rev-vdW-DF2": [-0.78, 1.51, -3.3, -0.5, 1.4], "r²SCAN+rVV10": [-0.95, 1.5, -3.2, -0.5, 1.4], "optB88-vdW": [-0.69, 1.59, -4.1, -1.3, 0.8], "RPBE": [-0.52, 1.73, -5.6, -2.5, -0.3], "bonds_at_the_saddle": "C–O 1.76 Å", "log10_prefactor": 12.7}, {"step": "CO* → CO(g)", "values": "as above"}]}, "the_precursor_alone": {"about": "One dose and purge of the precursor on the clean face at 400 °C, in rev-vdW-DF2's simulation.", "gases_given_off_less_taken_up_per_nm2": {"H2(g)": 11, "CO(g)": 8.2, "Ru(dmbd)(CO)3(g)": -2.7, "dmbd(g)": 0.11}, "left_on_each_nm2": {"CHCC*": 5.0, "C2*": 0.31}, "one_of_its_routes": "Ru(dmbd)(CO)3(g) → Ru(s) + 2 CHCC* + 3 CO(g) + 4 H2(g)", "steps": [{"step": "Ru(dmbd)(CO)3(g) → Ru(dmbd)(CO)3*", "values": "as above"}, {"step": "Ru(dmbd)(CO)3* → Ru(CH3C(CH)C(CH2)CH3)(CO)3* + H*", "values": "as above"}, {"step": "Ru(CH3C(CH)C(CH2)CH3)(CO)3* → Ru(CO)3* + CH3C(CH)C(CH2)CH3*", "values": "as above"}, {"step": "CH3C(CH)C(CH2)CH3* → CH3C(CH)C(CH)CH3* + H*", "values": "as above"}, {"step": "CH3C(CH)C(CH)CH3* → CH3C(C)C(CH)CH3* + H*", "values": "as above"}, {"step": "CH3C(C)C(CH)CH3* → CH3C(C)C(C)CH3* + H*", "values": "as above"}, {"step": "CH3C(C)C(C)CH3* → CH3C(C)C(C)CH2* + H*", "values": "as above"}, {"step": "CH3C(C)C(C)CH2* → CH3C(C)C(C)CH* + H*", "values": "as above"}, {"step": "CH3C(C)C(C)CH* → CH2C(C)C(C)CH* + H*", "values": "as above"}, {"step": "CH2C(C)C(C)CH* → CH2CC* + CHCC*", "values": "as above"}, {"step": "Ru(CO)3* → Ru(CO)2* + CO*", "values": "as above"}, {"step": "Ru(CO)2* → Ru(CO)* + CO*", "values": "as above"}, {"step": "CH2CC* → CHCC* + H*", "values": "as above"}, {"step": "Ru(CO)* → Ru* + CO*", "values": "as above"}, {"step": "CO* → CO(g)", "times": "3", "values": "as above"}, {"step": "2 H* → H2*, with no saddle by assumption", "times": "4", "values": "as above"}, {"step": "H2* → H2(g)", "times": "4", "values": "as above"}, {"step": "Ru* → Ru(s)", "values": "as above"}]}, "by_thermodynamics": {"about": "Each reactant's most favourable overall reaction by itself or with the film, whatever its rate, among the calculated solids and this network's gases, by rev-vdW-DF2's free energy at 300 °C.", "Ru(dmbd)(CO)3": {"reaction": "Ru(dmbd)(CO)3(g) → Ru(s) + 5 C(s) + 3/2 CO2(g) + 5/2 CH4(g)", "electronic energy, and free energy at 200, 300 and 400 °C with each gas at 1 bar, in eV": {"rev-vdW-DF2": [-3.3, -4.96, -5.27, -5.58], "r²SCAN+rVV10": [-3.36, -5.02, -5.33, -5.63], "optB88-vdW": [-3.24, -4.9, -5.21, -5.51], "RPBE": [-2.76, -4.42, -4.73, -5.03]}, "agreement": "The functionals agree on the sign at 300 °C, where they differ by up to 0.60 eV, or 12% of its mean size."}, "O3": {"reaction": "3/2 Ru(s) + O3(g) → 3/2 RuO2(s)", "electronic energy, and free energy at 200, 300 and 400 °C with each gas at 1 bar, in eV": {"rev-vdW-DF2": [-6.59, -5.51, -5.3, -5.09], "r²SCAN+rVV10": [-7.4, -6.32, -6.11, -5.9], "optB88-vdW": [-7.05, -5.96, -5.75, -5.54], "RPBE": [-5.23, -4.15, -3.94, -3.73]}, "agreement": "The functionals agree on the sign at 300 °C, where they differ by up to 2.17 eV, or 41% of its mean size."}, "H2": "none"}, "decomposition_in_the_gas": {"method": "Single points in Gaussian bases in our DFT code, on PBE0-D3(BJ) structures, for the single steps that a search with the learned potential OrbMol-v2 found likeliest. Saddles have transition-state theory's rates, and bonds that break without one a ceiling, from rejoining at every collision. The rates are for 10 Pa of the vapour in 100 Pa of N2, and are forward ones alone, so less is lost where the products rejoin. Surfaces, chains and routes of several steps aren't counted, and can be far faster. Against 5 measured rates of silanes' and aluminium alkyls' eliminations at high pressure, the rates were off by a mean factor of 18.1 in ωB97M-V, 19.8 in PBE0-D3(BJ) and 86.0 in r²SCAN-D4. As free-energy barriers, in ωB97M-V, 8 differences between them of over 0.2 eV (0.68 on average) were 29% off, and 100% had the right sign. So ωB97M-V missed our pass mark (tenfold, with differences under 50% off and 85% right in sign). No transition metal's rate was checked, nor the slowing at low pressure. These rates aren't in the simulation.", "Ru(dmbd)(CO)3": {"fastest_at_400_°C": "Ru(dmbd)(CO)3 → Ru(dmbd)(CO)2 + CO", "log10 of a ceiling on the calculated channels' forward rate per second at 200, 300 and 400 °C": {"ωB97M-V": [0.7, 3.8, 5.8], "PBE0-D3(BJ)": [-1.4, 2.1, 4.5], "r²SCAN-D4": [-1.9, 1.7, 4.2], "ωB97M(2)": [-1.0, 2.4, 4.8], "CCSD(T)": [0.2, 3.4, 5.5]}}, "O3": {"fastest_at_400_°C": "O3 → O2 + O", "log10 of a ceiling on the calculated channels' forward rate per second at 200, 300 and 400 °C": {"ωB97M-V": [0.5, 1.8, 2.7], "PBE0-D3(BJ)": [0.5, 1.8, 2.7], "r²SCAN-D4": [-1.4, 0.2, 1.4], "ωB97M(2)": [0.3, 1.6, 2.5], "CCSD(T)": [-1.6, 0.1, 1.3]}}, "H2": {"fastest_at_400_°C": "H2 → 2 H", "log10 of a ceiling on the calculated channels' forward rate per second at 200, 300 and 400 °C": {"ωB97M-V": [-39.8, -31.6, -25.8], "PBE0-D3(BJ)": [-38.0, -30.1, -24.5], "r²SCAN-D4": [-39.4, -31.3, -25.6], "ωB97M(2)": [-39.8, -31.6, -25.8], "CCSD(T)": [-40.2, -31.9, -26.1]}}}}, "simulated_growth": {"about": "Simulated every 25 °C. Growth is the metal's atoms a nm² in the last cycle, and counts from 0.15. It's unlimited, as in chemical vapour deposition, if it's over 30 or if a dose of the precursor by itself still deposits over a quarter as much after 200 to 1,900 s of it, on the shared steps, which lack any traps or routes that this cycle's add. That deposit may then still be changing, by tenfold or more. What one reactant deposits otherwise is named at about that share, and etching is a net loss of the metal. Such rates assume an endless supply of gas. Self-limited growth needn't be saturated, since the cycle may clear the residues that stop a reactant by itself. A window is where growth is self-limited, the metal's share of the deposit is within 9 at.% of the film's, the precursor doesn't go on depositing with its residues, and no foreign solid is named. One is named only if it's favoured at the end of every dose (in unlimited growth, of the precursor's), among the elements and the incomplete set of compounds, nearly all binary, that were calculated. The face also has to hold over one atom a nm² of each of its foreign elements, even if only in whole ligands, so a solid may be favoured within a window too. Of several, the one that gains most for each of its atoms is named, though another may be more stable. Where the cycles swing, and no solid passes that test in all of them, one that passes it in over half of them is named. All four functionals put every checked deposition from a halide, a carbonyl or RuO4 too far uphill, by about half of its enthalpy's mean size, so a lack of growth, or etching, may be false even where they agree.", "doubt": "As the precursor lands, a ligand already lets go of much of its hold on the metal, so its binding includes that, and its first barriers aren't those of the whole molecule. Whether a search finds such a form is partly chance, and can make similar precursors' binding differ by over 2 eV. The precursor's carbon has no sink in the model's main runs, so any that stays shuts the face, and limits the growth by assumption. A lack of deposition by the precursor alone, or a window's upper end, is therefore no sign that it's stable. In the other limit, if its carbon can also become graphite with no barrier, which may be too easy, the precursor alone first goes on depositing at 275 °C in rev-vdW-DF2. Only bare C atoms and chains become graphite, so any other fragments can jam the face, and delay that by over 100 K. RuO3 leaves as fast as its vapour pressure in the model allows at 650 °C in r²SCAN+rVV10. That rate is an upper bound, and the pressure can be several powers of ten off, so any etching, onset or end of growth there is unsure. At 150 to 200 °C in rev-vdW-DF2; 175 to 225 °C in r²SCAN+rVV10; 150 to 225 °C in optB88-vdW; 150 °C in RPBE the cycles don't settle, but swing, and their mean is given. Such swings need the model's uniform layer, and may not be real. Near or below the simulated amounts of O*, DFT's layers rebuild the face or react, so their saturation is unsure, and a real face may go on reacting.", "rev-vdW-DF2": {"outcomes": {"50 to 625 °C": "self-limited growth", "650 °C": "etching"}, "°C": [100, 150, 200, 250, 300, 350, 400], "Ru in a cycle": [1.6, 1.3, 1.4, 2.6, 2.7, 2.9, 3.0], "Ru from the precursor alone, with no sink for its carbon": [0, 0, 0, 0, 0, 0, 0], "Ru from the precursor alone, if its residues can form solids, and its carbon graphite, with no barrier": [0, 0, 0, 0.0083, 2.7, 3.6, 15], "where_the_layer_swings_from_cycle_to_cycle_so_that_the_last_ones'_mean_is_given": "150 to 200 °C", "C left in broken ligands by its first dose": [10, 16, 16, 16, 16, 16, 16]}, "r²SCAN+rVV10": {"outcomes": {"50 °C": "no growth of Ru", "75 to 650 °C": "self-limited growth"}, "°C": [100, 150, 200, 250, 300, 350, 400], "Ru in a cycle": [1.5, 2.2, 1.4, 2.6, 2.6, 2.7, 2.8], "Ru from the precursor alone, with no sink for its carbon": [0.0064, 0, 0, 0, 0, 0, 0], "Ru from the precursor alone, if its residues can form solids, and its carbon graphite, with no barrier": [0.0064, 0, 0, 0, 2.7, 3.0, 7.4], "where_the_layer_swings_from_cycle_to_cycle_so_that_the_last_ones'_mean_is_given": "175 to 225 °C", "C left in broken ligands by its first dose": [9.1, 13, 16, 16, 16, 16, 16], "at_50_°C_where_the_cycles_give_no_growth": {"left_on_each_nm2": {"H*": 13, "O*": 8.8, "CH3CO*": 5.6, "CHCC*": 0.4}, "most_limiting_step": "H* + O* → OH*, in the dose and purge of H2. Its barrier on the bare face is 1.43 eV. Made ten times faster both ways, it raises the growth a few cycles later from 0.0023 to 0.21, the most of 30 tried that pile up no residue. Over the last 20 of 200 more cycles the mean growth is 0.29 with that haste, and 0.0017 without."}}, "optB88-vdW": {"outcomes": {"50 °C": "no growth of Ru", "75 to 625 °C": "self-limited growth", "650 °C": "etching"}, "°C": [100, 150, 200, 250, 300, 350, 400], "Ru in a cycle": [1.5, 1.4, 1.4, 2.7, 2.8, 3.0, 3.5], "Ru from the precursor alone, with no sink for its carbon": [0, 0, 0, 0, 0, 0, 0], "Ru from the precursor alone, if its residues can form solids, and its carbon graphite, with no barrier": [0, 0, 0, 0, 2.8, 3.0, 6.7], "earlier_cycles_that_did_grow_where_the_last_doesn't,_if_ten_or_more": {"50 °C": 10}, "where_the_layer_swings_from_cycle_to_cycle_so_that_the_last_ones'_mean_is_given": "75 and 150 to 225 °C", "C left in broken ligands by its first dose": [9.3, 16, 16, 16, 16, 16, 16], "at_50_°C_where_the_cycles_give_no_growth": {"left_on_each_nm2": {"O*": 7.8, "CH3CO*": 5.5, "H*": 4.7, "CH*": 0.14}, "most_limiting_step": "H* + O* → OH*, in the dose and purge of H2. Its barrier on the bare face is 1.32 eV. Made ten times faster both ways, it raises the growth a few cycles later from 0.11 to 0.7, the most of 43 tried that pile up no residue. Over the last 20 of 200 more cycles the mean growth is 0.71 with that haste, and 0.11 without."}}, "RPBE": {"outcomes": {"50 °C": "no growth of Ru", "75 to 400 °C": "self-limited growth", "425 °C": "no growth of Ru", "450 to 650 °C": "etching"}, "°C": [100, 150, 200, 250, 300, 350, 400], "Ru in a cycle": [1.6, 1.3, 2.6, 2.4, 1.6, 0.79, 0.34], "Ru from the precursor alone, with no sink for its carbon": [0, 0, 0, 0, 0, 0, 0], "Ru from the precursor alone, if its residues can form solids, and its carbon graphite, with no barrier": [0, 0, 0.49, 5.5, 170, 100, 30], "where_the_layer_swings_from_cycle_to_cycle_so_that_the_last_ones'_mean_is_given": "150 °C", "C left in broken ligands by its first dose": [12, 16, 16, 14, 11, 6.5, 4.5], "at_50_°C_where_the_cycles_give_no_growth": {"left_on_each_nm2": {"O*": 9.1, "H*": 2.7, "CH3CO*": 2.3, "RuO(dmbd)*": 1.1}, "most_limiting_step": "H* + O* → OH*, in the dose and purge of H2. Its barrier on the bare face is 1.34 eV. Made ten times faster both ways, it raises the growth a few cycles later from 2.8e-05 to 0.15, the most of 2 tried that pile up no residue. Over the last 20 of 200 more cycles the mean growth is 0.2 with that haste, and 2.7e-05 without."}}, "rev-vdW-DF2, if every adsorbate crowds every other": {"50 °C": "no growth of Ru, with solid RuO2 favoured", "75 to 275 °C": "no growth of Ru, with solid C favoured", "300 to 350 °C": "self-limited growth, with solid C favoured", "375 to 625 °C": "self-limited growth", "650 °C": "etching"}}, "one_simulated_cycle": {"about": "Cycle 3 of rev-vdW-DF2's simulation at 225 °C, on each nm². Only the largest amounts are given.", "doses": [{"dose": "Ru(dmbd)(CO)3", "gases_given_off_less_taken_up": {"H2(g)": 10, "CO(g)": 7.9, "Ru(dmbd)(CO)3(g)": -2.6}, "left_after_its_purge": {"CHCC*": 5.3, "O*": 4.0}}, {"dose": "O3", "gases_given_off_less_taken_up": {"O2(g)": 26000000, "O3(g)": -17000000, "CO2(g)": 16, "H2O(g)": 2.6, "H2(g)": 0.018}, "left_after_its_purge": {"O*": 14}}, {"dose": "H2", "gases_given_off_less_taken_up": {"H2(g)": -10, "H2O(g)": 10}, "left_after_its_purge": {"O*": 4.0}}]}, "simulated_window_up_to_400_°C": {"rev-vdW-DF2": "50 to 400 °C", "r²SCAN+rVV10": "75 to 400 °C", "optB88-vdW": "75 to 400 °C", "RPBE": "75 to 400 °C", "agreement": "All have one, and share 75 to 400 °C.", "rev-vdW-DF2, if every adsorbate crowds every other": "375 to 400 °C", "what the precursor's own deposition leaves of each window if its carbon can also become graphite with no barrier": {"rev-vdW-DF2": "50 to 250 °C", "r²SCAN+rVV10": "75 to 250 °C", "optB88-vdW": "75 to 275 °C", "RPBE": "75 to 200 °C"}, "caveat": "Within rev-vdW-DF2's window, a long dose of the precursor by itself favours solid C. It might go on decomposing on that solid, which the model can't show, so a real window may end far lower.", "solids_within_a_cycle": "At 225 °C rev-vdW-DF2 favours solid C after Ru(dmbd)(CO)3, by 0.75 eV an atom; and RuO2 after O3, by 0.77 eV an atom. The model keeps such atoms on top, for another dose to remove, so a real film may be less pure, or that solid."}}